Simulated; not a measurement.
{"formula": "V2IrPd", "space_group": "P4/mmm", "property": "Bader charges", "method": {"name": "r²SCAN, with Bader's analysis of the density", "program": "our DFT code", "known_error": "In our tests on over 100 crystals, our DFT code's and VASP's mean charges of an element differed by 0.01 e in the median, and by about 0.3 e at most, in perchlorates, where our DFT code's match a calculation with all the electrons."}, "notes": ["A Bader charge is not an oxidation state: in a salt it's usually smaller, and in an alloy it also counts how the atoms share the space.", "Our own script averages the atoms' charges, and gives any maximum of the density on a bond between two like atoms of a non-metal or metalloid to those atoms.", "Electrons between the atoms, as in an electride, count as an atom's unless the density has a maximum there.", "The values leave out spin–orbit coupling.", "The remaining notes are on the crystal's structure and ground state.", "r²SCAN can give a metal moments that are too large, or that the real one lacks, and can choose the wrong order."], "structure": {"cell": {"a": 2.728, "c": 7.507}, "sites": [["V", "2g", 0, 0, 0.2402], ["Ir", "1c", 0.5, 0.5, 0], ["Pd", "1d", 0.5, 0.5, 0.5]], "relaxed_in": "r²SCAN", "starting_structure": "a calculated one from the Alexandria database"}, "values": {"mean_charges_e": {"V": 1.08, "Ir": -1.24, "Pd": -0.92}, "mean_basin_volumes_Å3": {"V": 9.9, "Ir": 18.2, "Pd": 17.8}}, "ground_state": {"method": "r²SCAN", "program": "our DFT code", "energy_above_hull_meV_per_atom": 77, "magnetic_order": "antiferromagnetic"}, "run_times": {"this_property": ["Our DFT code, r²SCAN single point with Bader charges (8 atoms, 1,944 k-points, spin-polarised): 28 s on 16 vCPUs (AMD EPYC)."]}}